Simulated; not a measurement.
{"formula": "Pd12In3Ge", "space_group": "P4/mmm", "property": "orbital make-up of the electronic states", "method": {"name": "r²SCAN, with Löwdin's projections of the states", "program": "our DFT code", "known_error": "In our tests on 61 crystals, our DFT code and VASP agreed within 0.05 eV on a centre and 1 point on a share nine times in ten, but another choice of orbitals often changes a share by 10 to 60% of itself, and typically moves a centre by 0.1 eV, or by 0.3 for an early metal's d and 0.7 for a metal's p."}, "notes": ["Our DFT code projects the states on free atoms' orbitals, made orthogonal by Löwdin's method, and our own script averages over energy, so counts and shares are approximate.", "A shell's centre is the mean energy of the middle 80% of its filled states, over all its element's atoms, and its marks are the means around their 10% and 90% points. Its count includes its share of the bonds, so a formally empty shell has one too.", "Energies are from the Fermi level, and states are counted down to −12 eV, or −17 for In 5s, In 5p, Ge 4s and Ge 4p. A shell may have gaps between its marks, so its centre is a mean and needn't be a level. Weight in a distant band can pull a mark far out, and the centre too.", "Densities of states are of both spins, and are converged to about 5%, except beside narrow peaks and in dips. Those at the Fermi level are averaged over about 0.1 eV, so beside a steep edge they take in its tail.", "The rest of the states lies in shells that aren't named, such as most elements' outer s, or in no orbital, as between the atoms. Most metals' empty p shells aren't projected on, so their neighbours' counts and shares take in part of that weight.", "These states are calculated without spin–orbit coupling, which would split In 5p."], "structure": {"cell": {"a": 3.98, "c": 15.852}, "sites": [["Pd", "1a", 0, 0, 0], ["Pd", "1b", 0, 0, 0.5], ["Pd", "2g", 0, 0, 0.2558], ["Pd", "4i", 0, 0.5, 0.1273], ["Pd", "4i", 0, 0.5, 0.3827], ["In", "1c", 0.5, 0.5, 0], ["In", "2h", 0.5, 0.5, 0.2535], ["Ge", "1d", 0.5, 0.5, 0.5]], "relaxed_in": "r²SCAN", "starting_structure": "a calculated one from the Alexandria database"}, "values": {"filled_shells": {"Pd 4d": {"electrons_per_atom": 9.3, "centre_eV": -2.55, "lower_mark_eV": -4.4, "upper_mark_eV": -0.8}, "In 5s": {"electrons_per_atom": 1.1, "centre_eV": -5.96, "lower_mark_eV": -7.7, "upper_mark_eV": -0.6}, "In 5p": {"electrons_per_atom": 1.9, "centre_eV": -3.62, "lower_mark_eV": -5.7, "upper_mark_eV": -1.2}, "Ge 4s": {"electrons_per_atom": 1.5, "centre_eV": -8.42, "lower_mark_eV": -10.3, "upper_mark_eV": -0.9}, "Ge 4p": {"electrons_per_atom": 2.4, "centre_eV": -4.36, "lower_mark_eV": -5.7, "upper_mark_eV": -1.5}}, "states_at_the_fermi_level_per_eV_per_atom": 0.67, "mean_states_per_eV_per_atom_in_ranges_from_the_fermi_level": {"−1.5 to 0 eV": 1.3, "−0.3 to 0 eV": 0.96, "0 to 0.3 eV": 0.44, "0 to 1.5 eV": 0.28}, "shares_at_the_fermi_level_percent": {"Pd 4d": 76, "In 5s": 5, "In 5p": 5, "Ge 4p": 2, "Ge 4s": 1, "the rest": 11}, "states_at_the_fermi_level_per_eV_per_atom_of_its_element": {"Pd 4d": 0.69, "In 5s": 0.19, "In 5p": 0.17, "Ge 4s": 0.06, "Ge 4p": 0.19}}, "ground_state": {"method": "r²SCAN", "program": "our DFT code", "energy_above_hull_meV_per_atom": 47, "magnetic_order": "none"}, "notes_on_the_results": {"notes": ["Within 1.5 eV of the Fermi level the density of states, per eV and atom and averaged over about 0.1 eV, is highest (2.56) at the lower end of that range. Within 1.5 eV of the Fermi level it is lowest (0.14) at +0.75 eV."]}, "run_times": {"this_property": ["Our DFT code, r²SCAN single point with density of states (16 atoms, 243 k-points, 1,445-point k-mesh for the density of states): 64 s on 16 vCPUs (Intel Xeon)."]}}